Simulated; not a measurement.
{"formula": "Li2MnP4O12", "space_group": "Pnma", "property": "band gap", "method": {"name": "HSE06, without phonons or spin–orbit coupling", "program": "dft"}, "notes": ["Excitations within a partly filled d shell can absorb light far below this gap.", "The remaining notes are on the crystal's structure and ground state.", "r²SCAN+U can choose the wrong magnetic order, or give one to a crystal that really has none."], "structure": {"cell": {"a": 9.438, "b": 9.31, "c": 10.093}, "sites": [["Li", "8d", 0.0057, 0.1013, 0.1741], ["Mn", "4c", 0.0121, 0.25, 0.8044], ["P", "4c", 0.2272, 0.25, 0.5154], ["P", "4c", 0.3057, 0.25, 0.1059], ["P", "8d", 0.2081, 0.5367, 0.3877], ["O", "4c", 0.1446, 0.25, 0.6394], ["O", "4c", 0.1495, 0.25, 0.1253], ["O", "4c", 0.3855, 0.25, 0.52], ["O", "4c", 0.4012, 0.25, 0.2228], ["O", "8d", 0.1166, 0.5707, 0.2711], ["O", "8d", 0.135, 0.0587, 0.8781], ["O", "8d", 0.1477, 0.6162, 0.5161], ["O", "8d", 0.1722, 0.1241, 0.4217]], "relaxed_in": "r²SCAN+U (U = 1.7 eV on Mn)", "starting_structure": "a measured one from the Crystallography Open Database"}, "values": {"band_gap_eV": 5.74, "gap_type": "direct", "valence_top_at": "Γ", "conduction_bottom_at": "Γ", "least_direct_gap_eV": 5.74, "sizes_of_the_largest_moments_within_atomic_spheres_μB": {"Mn": 4.23}}, "ground_state": {"method": "r²SCAN+U", "program": "dft", "energy_above_hull_meV_per_atom": 10, "band_gap_eV": 4.65, "magnetic_order": "antiferromagnetic"}, "notes_on_the_results": {"on_the_method": {"known_error": "We have no test on such salts of divalent manganese, and in our tests on ten ionic halides without moments, to which it gave 4 to 6 eV, HSE06 was 1.1 to 2.6 eV narrower than the measured band gap."}}, "run_times": {"this_property": ["HSE06 single point with band energies (76 atoms, 8 k-points, bands at 4 k-points, spin-polarised): 2.0 min on 32 vCPUs (AMD EPYC)."]}}